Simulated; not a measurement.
{"formula": "Y2BiO2", "space_group": "I4/mmm", "property": "electric field gradients and quadrupole couplings", "method": {"name": "r²SCAN", "program": "dft", "known_error": "In our tests on 74 crystals, 83 quadrupole couplings of various elements lay typically 10% from the measured ones, and within 25% four times in five, though small ones can be far off."}, "notes": ["The gradients are for atoms at rest. Vzz is the tensor's principal value of largest size. A coupling is the size of eQVzz/h, for the isotope's tabulated quadrupole moment Q (Stone, IAEA, INDC(NDS)-0833, 2021, and for Bi arXiv:2503.19488). The gradients are calculated with harder PAW data than usual, which can change the gradients at elements other than Bi by about a tenth.", "Spin–orbit coupling is left out, which can move the gradients at and beside Bi. In our tests it moved some heavy elements' by next to nothing, and Bi's in Bi₂Se₃ by over half."], "caution": "Some of these results are doubtful; see the notes after them.", "values": {"sites": {"Y": {"Vzz_1e21_V_per_m2": 5.46, "asymmetry": 0.0}, "Bi": {"Vzz_1e21_V_per_m2": -81.6, "asymmetry": 0.0, "Vzz_axis": "along c", "isotope": "209Bi", "quadrupole_coupling_size_MHz": 832, "highest_NQR_line_MHz": 139}, "O": {"Vzz_1e21_V_per_m2": 1.08, "asymmetry": 0.0, "isotope": "17O", "quadrupole_coupling_size_MHz": 0.67, "highest_NQR_line_MHz": 0.201}}}, "structure": {"cell": {"a": 3.869, "c": 13.49}, "sites": [["Y", "4e", 0, 0, 0.3314], ["Bi", "2a", 0, 0, 0], ["O", "4d", 0, 0.5, 0.25]], "relaxed_in": "r²SCAN", "starting_structure": "a calculated one from the Materials Project"}, "ground_state": {"method": "r²SCAN", "program": "dft", "energy_above_hull_meV_per_atom": 0, "magnetic_order": "none"}, "notes_on_the_results": {"notes": ["By Löwdin's projections, Bi's p orbital along the axis of Vzz holds 1.47 electrons, and the two across it 1.17 each on average. These counts move charge from anions to cations, so they compare only between sites with like neighbours, and to about 0.03 electron. They can explain a change of tens of percent in a gradient, but no smaller one.", "At Y and O, a coarser mesh of k-points may change the gradient by up to a quarter, or by 0.04 × 10²¹ V/m² where it is small."]}, "run_times": {"this_property": ["r²SCAN single point with electric field gradients, 2 runs (5 atoms, 800 eV cutoff): 12 s (1,944 k-points) and 25 s (3,888 k-points) on 4 vCPUs (AMD EPYC).", "r²SCAN single point (5 atoms, 972 k-points): 6 s on 4 vCPUs (AMD EPYC).", "Together these used 2.9 vCPU-minutes."]}}